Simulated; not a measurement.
{"formula": "FrMn(HSO4)(SO4)·2H2O", "space_group": "P1", "property": "Bader charges", "method": {"name": "r²SCAN+U (U = 1.7 eV on Mn), with Bader's analysis of the density", "program": "our DFT code", "known_error": "In our tests on over 100 crystals, our DFT code's and VASP's mean charges of an element differed by 0.01 e in the median, and by about 0.3 e at most, in perchlorates, where our DFT code's match a calculation with all the electrons."}, "notes": ["Sites are numbered by element in the order of the structure's list, and are given only where an element's atoms differ by 0.05 e or more.", "A Bader charge is not an oxidation state: in a salt it's usually smaller, and in an alloy it also counts how the atoms share the space.", "Our own script averages the atoms' charges, and gives any maximum of the density on a bond between two like atoms of a non-metal or metalloid to those atoms.", "The values leave out spin–orbit coupling.", "The remaining notes are on the crystal's structure and ground state.", "Nearly all the compounds of Fr from which the hull is built are copies of like elements' compounds, so a missing competing phase is likelier than usual.", "In our tests on oxides of divalent Mn or Ni, the gap in r²SCAN with a U was mostly too narrow, by up to 1.8 eV.", "r²SCAN+U can choose the wrong magnetic order, or give one to a crystal that really has none."], "caution": "The crystal's structure or ground state is in some doubt; see the notes after the results.", "values": {"mean_charges_e": {"Fr": 0.94, "Mn": 1.64, "H": 0.64, "S": 4.07, "O": -1.39}, "charges_of_unlike_sites_e": {"O1": -1.27, "O2": -1.44, "O3": -1.42, "O4": -1.45, "O5": -1.37, "O6": -1.43, "O7": -1.43, "O8": -1.43, "O9": -1.44, "O10": -1.26}, "mean_basin_volumes_Å3": {"Fr": 41.1, "Mn": 10.1, "H": 1.8, "S": 3.6, "O": 16.9}}, "structure": {"cell": {"a": 4.966, "b": 5.921, "c": 8.489, "alpha": 102.37, "beta": 91.79, "gamma": 92.97}, "sites": [["Fr", "1a", 0.0016, 0.0223, 0.0102], ["Mn", "1a", -0.0233, 0.9666, 0.5168], ["H", "1a", -0.0623, 0.5837, 0.6559], ["H", "1a", 0.2522, 0.6217, 0.6421], ["H", "1a", 0.4991, 0.5431, 0.0204], ["H", "1a", 0.7284, 0.3254, 0.4268], ["H", "1a", 1.0181, 0.3453, 0.3661], ["S", "1a", 0.4453, 0.686, 0.2773], ["S", "1a", 0.5001, 0.2658, 0.7336], ["O", "1a", 0.0827, 0.6984, 0.6478], ["O", "1a", 0.2941, 0.8875, 0.3447], ["O", "1a", 0.3102, 0.4639, 0.2809], ["O", "1a", 0.2054, 0.2176, 0.6994], ["O", "1a", 0.4658, 0.701, 0.0957], ["O", "1a", 0.5513, 0.3236, 0.9122], ["O", "1a", 0.7219, 0.7067, 0.3463], ["O", "1a", 0.5905, 0.4624, 0.6626], ["O", "1a", 0.6424, 0.0549, 0.6682], ["O", "1a", 0.8759, 0.2339, 0.3831]], "relaxed_in": "r²SCAN+U (U = 1.7 eV on Mn)", "starting_structure": "a guess, made by putting other elements into another crystal's structure, with its cell estimated from like compounds, by learned potentials and a fit to DFT's volumes"}, "ground_state": {"method": "r²SCAN+U", "program": "our DFT code", "energy_above_hull_meV_per_atom": 4, "magnetic_order": "ferromagnetic", "kind_of_order_is_decided_in_this_method": false}, "notes_on_the_results": {"notes": ["The basins leave out 3% of the cell, where the density is under 0.001 electrons per bohr³.", "The remaining notes are on the crystal's structure and ground state.", "The crystal's relaxation moved far from the starting structure.", "The magnetic order is undecided, since the lowest states are too close to rank with confidence.", "The gap depends on the order: in r²SCAN+U and on the same k-points, another state, with opposed spins and no net moment, has a gap that is 0.20 eV wider."]}, "run_times": {"this_property": ["Our DFT code, r²SCAN+U single point with Bader charges (19 atoms, 192 k-points, spin-polarised): 2.5 min on 16 vCPUs (Intel Xeon)."]}}